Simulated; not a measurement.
{"property": "migration barrier, by several methods", "host": "GaN", "host_structure": "wurtzite", "defect": "interstitial Hf", "charge": 2, "unpaired_electrons": 0, "definition": "The highest point of the lowest path that was found on which the guest can travel without end in at least one direction, counted from the defect's lowest form (a form is a relaxed local minimum), at a fixed charge and spin. As for diffusion in equilibrium, the path needn't pass through that form, though a guest that starts there has to get out of it first. The guest may take a host atom's site while that atom stays beside it (within 3.3 Å for the lowest form, unless the path has a lower one, and about 4.7 Å on the way, or 0.3 Å more in the larger cell). It leaves out the energy to form the defect, and any trapping at others. That path is r²SCAN's, for travel within the (0 0 1) plane. A rough first look in r²SCAN tried the charges +4, +3 and +2. This one was taken as the lowest of those over part of the gap. It needn't be the stable one at a given Fermi level.", "in_every_method": "The structures are r²SCAN's, in fixed supercells on the host's r²SCAN lattice, and the other methods' values are at those. A method shares the doubts of those that it builds on. There is no zero-point, thermal or spin–orbit term, and the two functionals have no added dispersion term. The values are for supercells with no spin polarisation, and a state with opposite moments on two parts of the defect can be lower. A charged cell has a uniform background, and no correction, which would nearly cancel in a barrier.", "check_against_measurements": "Only the two functionals were set against measurements of anything like this defect. The search can miss a lower form or path, which no later method would mend, and a measured barrier can include trapping or be along a harder direction.", "methods": [{"method": "r²SCAN", "program": "dft", "how": "Plane-wave PAW DFT, on the host's r²SCAN lattice, with the supercell fixed and all atoms free. Forms were relaxed from many starts and joined by climbing-image elastic bands, in r²SCAN at 420 eV, in 96 sites with one mean-value k-point. The search then went on from its low forms and hops in 300 sites with one mean-value k-point. In all it took 153 relaxations and 109 bands in r²SCAN. r²SCAN's barrier is from single points on the deciding structures, at 520 eV with 2×2×2 k-points. Those runs were made earlier, and aren't among the times below.", "known_error": "It missed 10 loosely measured barriers of interstitials, most in nitrides, by 0.43 eV on average (at worst 1.15 too low).", "doubts": ["Some of these results are doubtful; see the notes after them."], "barrier_eV": 1.91, "notes_on_the_results": {"doubts": ["In r²SCAN a form with the displaced host atom further from the guest, or the host further rearranged, lies up to 0.1 eV below the lowest compact form. It isn't the zero here, so the barrier may be too low by that much, or the defect may break up before it travels."]}}, {"method": "HSE06", "program": "dft", "how": "r²SCAN's value, plus the change from r²SCAN to HSE06 in self-consistent single points, in 96 sites at 520 eV with one mean-value k-point.", "known_error": "With its own structures it did about as well as r²SCAN on those.", "barrier_eV": 1.96}, {"method": "RPA+ on r²SCAN's orbitals", "program": "dft", "how": "r²SCAN's value, plus the change from r²SCAN to exact exchange with random-phase correlation and a local short-range correction, evaluated once on r²SCAN's orbitals. That is for the whole cell of 96 sites at 500 eV, without the cores' correlation, at the one k-point (½, ½, 0).", "known_error": "It wasn't checked on this sort of defect, and was no nearer than r²SCAN to other guests' measured barriers. Another k-point moved its change by up to 0.24 eV in a test with a small gap, and by 0.03 or less in four others.", "barrier_eV": 1.68, "each_run_with_its_scf": ["33.6 minutes on 32 vCPUs, with 30 GiB", "34.9 minutes on 32 vCPUs, with 30 GiB"]}, {"method": "RPA+ on HSE06's orbitals", "program": "dft", "how": "HSE06's value, plus the change from HSE06 to exact exchange with random-phase correlation and a local short-range correction, evaluated once on HSE06's orbitals. That is for the whole cell of 96 sites at 500 eV, without the cores' correlation, at the one k-point (½, ½, 0).", "known_error": "It wasn't checked on this sort of defect, and was no nearer than r²SCAN to other guests' measured barriers. Other k-points moved its change by up to 0.05 eV in five hops in Si and Ge.", "barrier_eV": 1.75, "each_run_with_its_scf": ["42.4 minutes on 32 vCPUs, with 38 GiB", "40.3 minutes on 32 vCPUs, with 38 GiB"]}, {"method": "CCSD(T) embedded in RPA+", "program": "dft", "how": "The value in RPA+ on HSE06's orbitals, plus the change when coupled cluster with singles, doubles and perturbative triples replaces it for a region around the defect, in the same cell and at the same k-point. It keeps about 8 to 11 virtual natural orbitals for each occupied one, with an MP2 correction for more. The rest of the crystal stays in RPA+.", "known_error": "It wasn't checked on this sort of defect, and was no nearer than r²SCAN to other guests' measured barriers. A larger region or more virtual orbitals moved it by up to 0.03 eV in five simple closed-shell hops.", "why_null": "It wasn't run, since a region of whole shells, with all the nearest neighbours of the atoms that change, would have over about 48 occupied orbitals, the limit that was set for these machines' memory.", "barrier_eV": null}], "structures": {"about": "r²SCAN's places in the smaller cell, in Å, of the atoms near the change, at the minimum and then at the saddle, where like atoms are paired by nearness. The saddle needn't lie beside the minimum, so the arrows needn't show a single hop, and an atom's periodic image may be nearer to the guest than the place that is shown.", "unit_cell_ang": [[3.183, 0.0, 0.0], [-1.591, 2.757, 0.0], [0.0, 0.0, 5.183]], "supercell_ang": [[0.0, 0.0, -10.367], [9.549, -5.513, 0.0], [-9.549, -5.513, 0.0]], "atoms": ["Hf 0.00 0.00 0.00 → -0.04 1.75 -1.28", "Ga -0.28 2.15 1.40 → -0.03 -0.11 0.41", "Ga -1.55 2.69 -0.49 → -1.65 2.70 0.41", "N -1.50 2.75 2.67 → -1.60 2.74 2.28", "N -3.16 3.64 -0.55 → -3.12 3.63 -0.45", "N 0.00 -0.03 2.16 → 0.03 -0.09 2.29", "N -1.72 0.79 -0.77 → -1.76 0.76 -0.81", "N 0.05 -2.00 -0.51 → 0.04 -1.84 -0.45", "N 0.11 3.73 -0.65 → 0.12 3.70 -0.64", "N 1.55 2.74 2.11 → 1.65 2.73 2.17", "N 1.75 0.91 -0.57 → 1.74 0.92 -0.64", "Ga 0.09 3.89 3.04 → 0.04 3.65 2.78", "N 0.08 -0.07 -3.05 → 0.05 0.02 -3.06", "N -1.55 2.73 -3.07 → -1.50 2.70 -3.06", "Ga -1.67 0.77 2.98 → -1.58 0.87 2.82", "Ga 1.71 2.77 0.00 → 1.78 2.80 0.28", "Ga -1.61 0.82 -2.68 → -1.82 0.73 -2.78", "Ga 1.70 0.89 -2.52 → 1.87 0.81 -2.71", "Ga 0.10 3.70 -2.60 → 0.09 3.88 -2.70", "N 1.68 2.72 -3.09 → 1.64 2.72 -3.10", "Ga 1.69 0.84 2.81 → 1.65 0.88 2.78", "Ga -3.20 3.67 -2.53 → -3.11 3.62 -2.41", "Ga 0.04 -1.92 2.77 → 0.04 -1.95 2.81", "Ga -3.17 3.66 2.80 → -3.21 3.67 2.81", "Ga -4.72 2.71 0.14 → -4.74 2.72 0.15", "Ga -1.57 -2.84 0.15 → -1.55 -2.80 0.15", "Ga 0.05 -1.94 -2.48 → 0.04 -1.83 -2.41", "Ga 1.67 -2.83 0.15 → 1.64 -2.78 0.16", "Ga -3.12 5.46 0.15 → -3.13 5.47 0.16", "Ga -3.21 -0.06 0.12 → -3.22 -0.08 0.11", "Ga 0.05 5.49 0.13 → 0.05 5.51 0.13", "Ga 3.29 -0.05 0.14 → 3.26 -0.05 0.13"]}, "run_times": ["r²SCAN single point, in the DFT code, 2 runs (97 atoms): 11 to 12 s each on 16 vCPUs (AMD EPYC).", "HSE06 single point, in the DFT code, 2 runs (97 atoms): 57 to 70 s each on 16 vCPUs (AMD EPYC, Intel Xeon).", "RPA+ single point on r²SCAN's orbitals, in the DFT code, 2 runs (97 atoms): 2,021 to 2,096 s each on 32 vCPUs (AMD EPYC).", "RPA+ single point on HSE06's orbitals, in the DFT code, 2 runs (97 atoms): 2,421 to 2,546 s each on 32 vCPUs (AMD EPYC)."]}